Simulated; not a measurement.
{"formula": "BaAl4S7", "space_group": "Pmn2_1", "property": "point defect", "of": {"defect": "interstitial S"}, "method": {"name": "HSE06 supercell at one k-point, with the atoms held where r²SCAN left them after a search in PBEsol, and corrected for its size", "program": "VASP 6.6.1, with our DFT code for the band gap and the permittivities, and pydefect 0.10.1 for the correction", "known_error": "This sort of defect wasn't checked systematically, but donors' levels deeper than 0.1 eV were 0.3 eV from measured ones on average, and anion vacancies' 0.5 eV."}, "notes": ["Charges from +2 to −2 were calculated, in a supercell of 96 atoms whose images lie 12.5 Å apart. There, at one mean-value k-point, away from Γ, VASP relaxed 16 defect structures with PBEsol, and then, with r²SCAN, the best at each charge that the defect held. A relaxation stops, often at its first step in the second functional, once it is predicted to gain under 4 meV more in the first or 8 meV in the second, and that gain is counted. One that runs out of steps may have up to 50 meV left. The size correction (after Kumagai and Oba) uses a static permittivity of 11.4 to 14.5 by axis.", "Only its likeliest places were calculated, so a lower one may have been missed. Only the nearest neighbours are listed, so longer bonds may be left out.", "The remaining notes are on the crystal's structure and ground state.", "The gap in r²SCAN is typically 20 to 30% too narrow, by our tests."], "caution": "Some of these results are doubtful; see the notes after them.", "structure": {"cell": {"a": 14.908, "b": 6.253, "c": 5.924}, "sites": [["Ba", "2a", 0, 0.1566, 0], ["Al", "4b", 0.1194, 0.6711, 0.4009], ["Al", "4b", 0.2479, 0.1848, 0.4179], ["S", "2a", 0, 0.856, 0.5152], ["S", "4b", 0.1168, 0.3283, 0.5058], ["S", "4b", 0.1193, 0.6939, 0.0232], ["S", "4b", 0.2511, 0.1672, 0.0286]], "relaxed_in": "r²SCAN", "starting_structure": "a measured one from the Crystallography Open Database"}, "values": {"host_band_gap_eV": 4.15, "stable_charges": [2, 0, -2], "further_charges_may_be_stable": true, "transition_levels": [{"charges": "+2/0", "above_valence_band_eV": 0.78, "below_conduction_band_eV": 3.37}, {"charges": "0/-2", "above_valence_band_eV": 2.69, "below_conduction_band_eV": 1.46}]}, "ground_state": {"method": "r²SCAN", "program": "our DFT code", "energy_above_hull_meV_per_atom": 0, "magnetic_order": "none"}, "notes_on_the_results": {"notes": ["VASP then ran HSE06 on five of the defect's structures and on the perfect cell, with the atoms held. Those are the states that were stable in r²SCAN or might become so, and the hybrid hasn't tested any other charge. The valence-band top is the perfect cell's highest level, moved by r²SCAN's step from its k-point to the true top, and the gap of 4.2 eV is HSE06's by our DFT code.", "As the Fermi level rises through the gap, the defect's charge goes from +2 to 0, then −2. (+2/0) lies 0.78 eV above the valence-band top and 3.37 eV below the conduction-band bottom. It takes more than one electron at once, but there the charge +1 lies 0.01 eV higher, so near that a negative U isn't shown. (0/−2) lies 2.69 eV above the valence-band top and 1.46 eV below the conduction-band bottom. It takes more than one electron at once (negative U), and there the charge −1 lies 0.36 eV higher.", "Counting from the valence-band top, the study from r²SCAN's energies, in the same gap, has (+2/+1) at 0.64 eV; (+1/0) at 0.87 eV; (0/−2) at 2.74 eV.", "At a charge of −2, it has 3 Al at 2.33 to 2.38 Å, 1 S at 2.80 Å and 1 Ba at 2.98 Å, and one S atom has moved 1.0 Å away from it. At a charge of 0, it has 2 S at 2.16 to 2.60 Å and 1 Al at 2.40 Å. At a charge of +2, it has 2 S at 2.09 Å.", "HSE06 often makes so wide a gap too narrow, by a few tenths of an eV or, in the widest, by over 2 eV, so levels may lie further from one edge or both than is given, and one just inside the true gap may be missed."]}, "run_times": {"this_property": ["Our DFT code, r²SCAN single point (24 atoms, 18 k-points): 18 s on 4 vCPUs (AMD EPYC).", "Our DFT code, HSE06 single point with band energies (24 atoms, 12 k-points, bands at 3 k-points): 92 s on 16 vCPUs (AMD EPYC).", "Our DFT code, r²SCAN single point with band energies (24 atoms, 36 k-points, bands at 4 k-points): 26 s on 4 vCPUs (AMD EPYC).", "Our DFT code, r²SCAN DFPT Γ-point phonons, permittivity and Born charges with their ground state (24 atoms, 18 k-points, further k-points of its own for the field's response): 72 s on 16 vCPUs (AMD EPYC).", "Our DFT code, r²SCAN DFPT Γ-point phonons with their ground state (24 atoms, 72 k-points): 2.1 min on 16 vCPUs (AMD EPYC).", "pydefect, finite-size charge corrections, 19 runs: 2 to 4 s each on 4 vCPUs, summing to 55 s.", "Its runs, timed or not, include those on the perfect crystal, and the semilocal search for the defect's structures."]}}